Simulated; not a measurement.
{"formula": "Sr2Rh", "space_group": "Pnma", "property": "electric field gradients and quadrupole couplings", "method": {"name": "r²SCAN", "program": "dft", "known_error": "In our tests on 74 crystals, 83 quadrupole couplings of various elements lay typically 10% from the measured ones, and within 25% four times in five, though small ones can be far off."}, "notes": ["The gradients are for atoms at rest. Vzz is the tensor's principal value of largest size. A coupling is the size of eQVzz/h, for the isotope's tabulated quadrupole moment Q (Stone, IAEA, INDC(NDS)-0833, 2021). A site's number counts its element's sites in the structure's order."], "caution": "Some of these results are doubtful; see the notes after them.", "structure": {"cell": {"a": 7.926, "b": 4.822, "c": 9.439}, "sites": [["Sr", "4c", 0.0227, 0.25, 0.1681], ["Sr", "4c", 0.1496, 0.25, 0.572], ["Rh", "4c", 0.251, 0.25, 0.8889]], "relaxed_in": "r²SCAN", "starting_structure": "a calculated one from the Alexandria database"}, "values": {"sites": {"Sr1": {"Vzz_1e21_V_per_m2": 2.09, "asymmetry": 0.34, "Vzz_axis": "towards a neighbouring Rh", "isotope": "87Sr", "quadrupole_coupling_size_MHz": 15.4, "highest_NQR_line_MHz": 2.55}, "Sr2": {"Vzz_1e21_V_per_m2": -1.91, "asymmetry": 0.56, "Vzz_axis": "at 52° to its shortest bond (to Rh)", "isotope": "87Sr", "quadrupole_coupling_size_MHz": 14.1, "highest_NQR_line_MHz": 2.29}, "Rh": {"Vzz_1e21_V_per_m2": -2.33, "asymmetry": 0.79}}}, "ground_state": {"method": "r²SCAN", "program": "dft", "energy_above_hull_meV_per_atom": 64, "magnetic_order": "none"}, "notes_on_the_results": {"notes": ["At Rh, a coarser mesh of k-points may change the gradient by up to a quarter, or by 0.04 × 10²¹ V/m² where it is small."]}, "run_times": {"this_property": ["r²SCAN single point with electric field gradients, 2 runs (12 atoms): 11 s (240 k-points) and 22 s (540 k-points) on 16 vCPUs (Intel Xeon)."]}}